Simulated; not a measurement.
{"formula": "Rb2LiVO4", "space_group": "Cmc2_1", "property": "refractive index and optical absorption", "method": {"name": "r²SCAN by independent particles, moved to HSE06's gap, without excitons, local fields, phonons or spin–orbit coupling", "program": "dft", "known_error": "In our tests on 54 crystals with direct gaps over 1.2 eV, it missed the refractive index measured below the gap by 3% on average, while Abbe numbers were about a quarter too high, and absorption near the edge was often only half the measured."}, "notes": ["The onsets share the error of HSE06's gap. In our tests on 35 oxides of early transition metals to which it gave over 4 eV, HSE06's gap was always wider than the measured one, mostly an edge of absorption, by 1.0 eV on average.", "Coordinates of k are in the reciprocal axes of the conventional cell.", "The remaining notes are on the crystal's structure and ground state.", "In a chromate or an alkali metal's vanadate, the gap in r²SCAN can be too wide, as four were by 15 to 23% in our tests."], "structure": {"cell": {"a": 5.859, "b": 11.684, "c": 7.878}, "sites": [["Rb", "4a", 0, 0.062, 0], ["Rb", "4a", 0, 0.3952, 0.1402], ["Li", "4a", 0, 0.2012, 0.4188], ["V", "4a", 0, 0.3091, 0.7008], ["O", "4a", 0, 0.1638, 0.6674], ["O", "4a", 0, 0.3656, 0.5002], ["O", "8b", 0.2385, 0.3535, 0.8074]], "relaxed_in": "r²SCAN", "starting_structure": "a measured one from the Crystallography Open Database"}, "values": {"refractive_index_at_long_wavelengths": 1.74, "electronic_permittivity": 3.03, "refractive_index_at_589_nm": 1.77, "refractive_index_at_589_nm_by_polarisation": {"along a": 1.77, "along b": 1.76, "along c": 1.78}, "birefringence_at_long_wavelengths": 0.013, "birefringence_at_589_nm": 0.014, "abbe_number": 35, "onset_of_direct_absorption_at_1_per_μm_eV": 5.68, "onset_above_band_gap_eV": 0.06, "onset_of_direct_absorption_at_10_per_μm_eV": 5.77, "direct_absorption_at_589_nm_per_μm": 0, "efficiency_of_an_ideal_solar_cell_0.5_μm_thick_by_direct_absorption_percent": 0.0}, "measured": ["The measured optical gap is 3.8 eV, at an unstated temperature, by diffuse reflectance, on a polycrystalline sample, taken here to be of the form with space group Cmc2_1 (Han et al., Scientific Reports, 2017).", "A measured optical gap includes the effect of vibrations, which usually narrow it, by as much as 1 eV in the widest gaps. The exciton's binding lowers it too, and only some calculations include that. It can lie above a calculated one where the gap is indirect or forbidden, or where it is read from a Tauc plot, which depends on the kind of transition that is assumed."], "ground_state": {"method": "r²SCAN", "program": "dft", "energy_above_hull_meV_per_atom": 0, "magnetic_order": "none"}, "notes_on_the_results": {"notes": ["Every transition is moved up by 1.25 eV, which makes the least direct gap 5.68 eV, as in HSE06. The band gap in HSE06 is 5.63 eV, and without phonons nothing is absorbed between the two.", "The transition across r²SCAN's least direct gap, at the zone-boundary point k = (0, 1, 0), is weak: its Kane energy 2|p|²/m is 0.50 eV, as a mean over polarisations (1.5 along a, 0.00 along b and 0.00 along c). The first transition at that point whose mean Kane energy is 1 eV or more lies 0.40 eV higher. But absorption is strong just above that gap, so the transition across the least direct gap doesn't describe the edge.", "Some polarisation reaches 1 per μm at 5.68 eV, and at 5.77 eV all of them do, a spread of 0.09 eV. By axis, it is first reached at 5.68 eV along a, 5.77 eV along b and 5.76 eV along c.", "Up to 13 eV, the mean ε₂, smoothed, has peaks of 5.0 at 6.1 eV, 3.3 at 7.5 eV, 4.5 at 8.7 eV and 4.3 at 9.7 eV."]}, "run_times": {"this_property": ["HSE06 single point with band energies (16 atoms, 32 k-points, bands at 3 k-points): 24 s on 16 vCPUs (AMD EPYC).", "r²SCAN single point with independent-particle optics, 2 runs (16 atoms, 72 k-points): 23 s (1 k-point for the optics, 41 empty bands) and 3.2 min (65 empty bands) on 4 vCPUs (AMD EPYC).", "Together these used 21 vCPU-minutes."]}}